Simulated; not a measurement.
{"formula": "SbSI", "space_group": "Pnma", "property": "the elastic constants, and the bulk, shear and Young's moduli", "method": {"name": "small strains, starting from the crystal as relaxed in vdW-DF-cx", "program": "VASP 6.6.1", "run_in": "vdW-DF-cx", "as_run": ["VASP strained the relaxed crystal, in vdW-DF-cx."], "by_quantity": ["bulk modulus: vdW-DF-cx, Hill's mean"], "in_general": "The cell is strained slightly along each independent direction, its atoms are relaxed, and the elastic constants are read from the stresses, in the ground state's own method and magnetic order. The moduli are Hill's means for a dense polycrystal at 0 K. They say how a perfect crystal gives at first, and nothing of when it yields or breaks. Our DFT code, VASP or ABINIT gives the forces and stresses, and our own scripts fit the constants to them. Outside our DFT code they also relax the atoms, and they correct VASP's stress for its cutoff.", "caveats": ["The moduli of chains, molecules or separate atoms can depend strongly on how dispersion forces are treated. In our tests on seven such crystals, rVV10 multiplied r²SCAN's bulk modulus by 1.0 to 2.1, most in a noble gas and least in those with hydrogen bonds."]}, "notes": ["VASP strained the relaxed crystal, in vdW-DF-cx.", "The moduli of chains, molecules or separate atoms can depend strongly on how dispersion forces are treated. In our tests on seven such crystals, rVV10 multiplied r²SCAN's bulk modulus by 1.0 to 2.1, most in a noble gas and least in those with hydrogen bonds."], "values": {"bulk_modulus_in_GPa": 23, "shear_modulus_in_GPa": 14, "Young's_modulus_in_GPa": 34}, "structure": {"cell": {"a": 8.437, "b": 4.056, "c": 10.113}, "sites": [["Sb", "4c", 0.1259, 0.25, 0.1233], ["S", "4c", 0.3422, 0.25, 0.451], ["I", "4c", 0.0102, 0.25, 0.6707]], "relaxed_in": "vdW-DF-cx", "starting_structure": "a measured one from the Crystallography Open Database"}, "notes_on_the_results": {"notes": ["Elastic constants in GPa (atoms relaxed under strains of about 1%, x along a and y in the plane of a and b): C₁₁ = 36.6, C₁₂ = 12.5, C₁₃ = 9.0, C₂₂ = 63.7, C₂₃ = 19.1, C₃₃ = 33.7, C₄₄ = 26.0, C₅₅ = 6.9, C₆₆ = 12.4.", "A polycrystal, by Hill's mean: bulk modulus 22.6 GPa, shear modulus 13.8 GPa, Young's modulus 34.3 GPa, Poisson's ratio 0.25."]}, "run_times": {"this_calculation": ["The learned potential PET-OMat, finite-difference Hessian to precondition DFT's relaxation, 7 runs (12 atoms): 9 s each on 4 vCPUs (AMD EPYC), summing to 63 s.", "VASP, vdW-DF-cx relaxation in a fixed cell for the elastic constants, 7 runs (12 atoms, 60 k-points): from 2.5 min (2 steps) to 8.9 min (3 steps) on 16 vCPUs, summing to 30 min.", "Together these used 8.2 vCPU-hours."]}}